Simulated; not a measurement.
{"formula": "LiMg", "space_group": "Pm-3m", "property": "plasma frequency and Fermi velocity", "method": {"name": "r²SCAN", "program": "The DFT code and BoltzTraP2 26.3.1", "known_error": "In our tests on 28 metals, its plasma frequencies missed the measured ones by 13% in the median and were mostly too high, most of all in the magnets Fe and FeSn, at 1.7 and 2.6 times the measured."}, "notes": ["BoltzTraP2 interpolated the bands from 182 irreducible k-points. The sums over the Fermi surface are at 300 K, without spin–orbit coupling. The plasma frequency is Drude's, unscreened. All electrons are taken to have one mean free path λ, which isn't calculated. Correlations that make electrons heavier are left out."], "values": {"plasma_frequency_eV": 7.27, "rms_fermi_velocity_1e5_m_per_s": 10.3, "resistivity_times_mean_free_path_1e-16_ohm_m2": 9.84}, "structure": {"cell": {"a": 3.431}, "sites": [["Li", "1a", 0, 0, 0], ["Mg", "1b", 0.5, 0.5, 0.5]], "relaxed_in": "r²SCAN", "starting_structure": "a calculated one from the Alexandria database"}, "ground_state": {"method": "r²SCAN", "program": "dft", "energy_above_hull_meV_per_atom": 0, "magnetic_order": "none"}, "notes_on_the_results": {"notes": ["On their own k-mesh, these sums have 0.39 states per eV and atom at the Fermi level."]}, "run_times": {"this_property": ["r²SCAN single point with band energies, 3 runs (2 atoms, 1,024 k-points): from 4 s (bands at 85 k-points) to 8 s (bands at 320 k-points) on 4 vCPUs (Intel Xeon), summing to 17 s.", "BoltzTraP2, band interpolation and Boltzmann transport, 2 runs (2 atoms, 2 bands): 6 s (85 irreducible k-points) and 6 s (182 irreducible k-points) on 4 vCPUs (AMD EPYC).", "Together these used 1.9 vCPU-minutes."]}}